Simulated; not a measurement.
{"formula": "C12H9BrN2O2S", "space_group": "P-1", "property": "relaxed structure and formation energy", "method": {"name": "r²SCAN+rVV10", "program": "dft", "known_error": "On molecular and organic crystals with hydrogen in our tests, none with a Hubbard U, it put 14 formation energies 0.1 eV per atom below their measured enthalpies, and made volumes 5% too small, on average. Its competing phases and elements may have used any of our builds. Put on one zero, their energies agreed within 0.13 meV per atom in nine of ten, but about one magnetic run in fifty ended in another state."}, "notes": ["The hull is built from a list of measured and predicted phases of these elements, in the same method. Most of those were relaxed by a learned potential and then loosely by DFT, which in a few left the potential's cell as it was.", "The formation energy leaves out zero-point energy, which matters with so much hydrogen, and in our tests those of compounds rich in N–H bonds lay 0.06 to 0.19 eV per atom below their measured enthalpies.", "The cohesive energy is relative to free atoms, and not to free molecules.", "An organic compound can lie far above the hull and still keep, since its bonds change only over high barriers.", "The groups are judged by their atoms' distances, and leave out bonds to metals.", "A label such as C1 counts that element's sites, in the structure's order.", "The formation energy is relative to graphite, H₂ molecules, O₂ molecules, N₂ molecules, orthorhombic S₈ and solid Br₂.", "Our list of phases has no other structure of this formula, so none was compared.", "In a crystal of molecules, the gap in r²SCAN+rVV10 was typically 35 to 45% narrower than by G₀W₀ in our tests."], "structure": {"cell": {"a": 7.267, "b": 7.972, "c": 10.074, "alpha": 99.19, "beta": 88.73, "gamma": 91.43}, "sites": [["C", "2i", 0.0018, 0.1367, 0.3813], ["C", "2i", 0.0226, 0.1821, 0.1484], ["C", "2i", 0.0447, 0.5907, 0.3187], ["C", "2i", 0.0499, 0.743, 0.0839], ["C", "2i", 0.0804, 0.8543, 0.7393], ["C", "2i", 0.1034, 0.3536, 0.8827], ["C", "2i", 0.1058, 0.4243, 0.765], ["C", "2i", 0.1911, 0.1629, 0.3965], ["C", "2i", 0.1947, 0.6872, 0.2851], ["C", "2i", 0.1976, 0.7663, 0.1729], ["C", "2i", 0.2137, 0.2052, 0.165], ["C", "2i", 0.2963, 0.1972, 0.2875], ["H", "2i", 0.046, 0.5265, 0.4053], ["H", "2i", 0.0837, 0.8885, 0.5345], ["H", "2i", 0.2061, 0.8585, 0.9575], ["H", "2i", 0.2279, 0.8741, 0.7492], ["H", "2i", 0.2262, 0.4985, 0.7423], ["H", "2i", 0.2543, 0.1565, 0.4918], ["H", "2i", 0.3349, 0.4931, 0.9582], ["H", "2i", 0.317, 0.8407, 0.1496], ["H", "2i", 0.4437, 0.219, 0.2951], ["O", "2i", 0.3557, 0.0889, 0.9312], ["O", "2i", 0.471, 0.6858, 0.919], ["N", "2i", 0.0762, 0.8115, 0.9661], ["N", "2i", 0.2511, 0.3922, 0.9716], ["S", "2i", 0.355, 0.2413, 0.0302], ["Br", "2i", 0.4075, 0.7058, 0.3938]], "relaxed_in": "r²SCAN+rVV10", "before_relaxation": {"source": "a measured one from the Crystallography Open Database", "space_group": "P-1", "cell": {"a": 7.333, "b": 8.131, "c": 10.314, "alpha": 97.41, "beta": 90.14, "gamma": 91.61}, "sites": [["C", "2i", 0.0059, 0.1377, 0.3712], ["C", "2i", 0.0235, 0.1851, 0.1446], ["C", "2i", 0.041, 0.5979, 0.3197], ["C", "2i", 0.0489, 0.7394, 0.0853], ["C", "2i", 0.0758, 0.8521, 0.7469], ["C", "2i", 0.1026, 0.3526, 0.8818], ["C", "2i", 0.1066, 0.42, 0.7645], ["C", "2i", 0.1925, 0.164, 0.3878], ["C", "2i", 0.1927, 0.6906, 0.2859], ["C", "2i", 0.1967, 0.7621, 0.1737], ["C", "2i", 0.2134, 0.2073, 0.1623], ["C", "2i", 0.2945, 0.2, 0.2827], ["H", "2i", 0.035, 0.545, 0.394], ["H", "2i", 0.069, 0.895, 0.564], ["H", "2i", 0.173, 0.857, 0.967], ["H", "2i", 0.203, 0.864, 0.753], ["H", "2i", 0.212, 0.491, 0.752], ["H", "2i", 0.242, 0.158, 0.476], ["H", "2i", 0.291, 0.462, 0.974], ["H", "2i", 0.299, 0.83, 0.152], ["H", "2i", 0.42, 0.219, 0.295], ["O", "2i", 0.348, 0.0968, 0.9384], ["O", "2i", 0.4744, 0.6885, 0.9202], ["N", "2i", 0.0746, 0.8085, 0.9693], ["N", "2i", 0.2526, 0.3867, 0.9682], ["S", "2i", 0.3525, 0.2434, 0.0306], ["Br", "2i", 0.4003, 0.7106, 0.397]]}}, "values": {"formation_energy_eV_per_atom": -0.108, "energy_above_hull_meV_per_atom": 297, "cohesive_energy_eV_per_atom": 5.05, "band_gap_eV": 2.7, "gap_is_direct": false, "least_direct_gap_eV": 2.82, "density_g_per_cm3": 1.88, "volume_Å3_per_atom": 10.66, "magnetic_order": "none", "covalent_groups_of_non_metals_per_formula_unit": {"C12H9BrN2O2S": 1}, "dimensions_of_bonding": 0, "is_polar": false, "nearest_neighbours_Å": {"H–N": 1.01, "C–H": 1.08, "C–C": 1.38, "C–N": 1.38, "O–S": 1.44, "C–Br": 1.9}, "neighbours": {"C1, C3, C5, C7, C8, C10 and C12": "1 H at 1.08 Å and 2 C at 1.38 to 1.41 Å (C–C–C 118 to 122°)", "C2, C4 and C6": "1 N at 1.38 to 1.41 Å and 2 C at 1.39 to 1.41 Å", "C9": "2 C at 1.38 and 1.39 Å (122° apart) and 1 Br at 1.90 Å", "C11": "2 C at 1.39 and 1.41 Å (122° apart) and 1 S at 1.74 Å", "H1, H2, H4, H5, H6, H8 and H9": "1 C at 1.08 Å", "H3": "1 N at 1.01 Å, facing 1 O at 2.16 Å (N–H···O 142°)", "H7": "1 N at 1.02 Å, facing 1 O at 1.90 Å (N–H···O 173°)", "O1 and O2": "1 S at 1.44 to 1.45 Å", "N1": "1 H at 1.01 Å and 2 C at 1.38 and 1.39 Å (C–N–C 136°)", "N2": "1 H at 1.02 Å, 1 C at 1.41 Å and 1 S at 1.63 Å (C–N–S 121°)", "S": "2 O at 1.44 and 1.45 Å (119° apart), 1 N at 1.63 Å and 1 C at 1.74 Å", "Br": "1 C at 1.90 Å"}, "lowest_mixture_of_other_formulas": [{"formula": "C", "share_of_atoms": 0.444}, {"formula": "NH4Br", "space_group": "P-43m", "share_of_atoms": 0.222, "formation_energy_eV_per_atom": -0.6, "structure_is_from": "the Materials Project"}, {"formula": "(NH4)2SO4", "space_group": "Pna2_1", "share_of_atoms": 0.208, "formation_energy_eV_per_atom": -0.92, "structure_is_from": "the Materials Project"}, {"formula": "(NH4)2S5", "space_group": "P2_1/c", "share_of_atoms": 0.069, "formation_energy_eV_per_atom": -0.3, "structure_is_from": "the Materials Project"}, {"formula": "H2O", "space_group": "R-3", "share_of_atoms": 0.056, "formation_energy_eV_per_atom": -1.067, "structure_is_from": "the Materials Project"}], "energy_above_that_mixture_meV_per_atom": 297}, "measured": ["The calculation began from the structure of COD 7051749 (Altamura et al., New Journal of Chemistry, 2009, doi:10.1039/b9nj00279k)."], "notes_on_the_results": {"notes": ["DFT reaches this structure both by itself and after a learned potential has taken the relaxation's first steps. No distortion of lower symmetry was looked for, except any that an order of spins or orbitals brings, so the crystal may be unstable against one.", "Its volume ends 6% smaller than in the measured structure from which it began. The calculation leaves out thermal and zero-point expansion.", "The strongest bonds, judged by their lengths, form separate C₁₂H₉O₂N₂SBr groups, and the shortest contact between those is H–O at 1.90 Å. Between atoms other than H it is O–N at 2.91 Å.", "No moments survive from a start with parallel spins.", "The band gap is indirect, from the zone-boundary point k = (0, 0.5, 0) to the zone-boundary point k = (0.5, −0.5, 0.5). The least direct gap lies at a point near k = (0.08, −0.42, 0.36). Here k is in the reciprocal axes of the conventional cell."]}, "run_times": {"relaxation_and_ground_state": ["The learned potential PET-MAD, first guess at the structure, which DFT may not use (54 atoms): 34 s on 4 vCPUs (Intel Xeon).", "r²SCAN+rVV10 single point, 2 runs (54 atoms, 18 k-points, spin-polarised): 15 to 16 s each on 16 vCPUs (AMD EPYC).", "r²SCAN+rVV10 relaxation, 5 runs (54 atoms): from 10 s (12 k-points, 3 steps) to 34 s (18 k-points, 13 steps) on 16 vCPUs, summing to 98 s.", "r²SCAN+rVV10 single point with band energies, 2 runs (54 atoms, 18 k-points): 28 s (bands at 81 k-points) and 30 s (bands at 68 k-points) on 16 vCPUs (AMD EPYC).", "Together these used 52 vCPU-minutes."]}}